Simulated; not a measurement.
{"formula": "Sr2CuTeO6", "space_group": "I4/m", "property": "electric field gradients and quadrupole couplings", "method": {"name": "r²SCAN", "program": "dft", "known_error": "In our tests on 74 crystals, none a known magnet or with a U, 83 quadrupole couplings lay typically 10% from the measured ones, but small ones can be far off, and in four salts with nearly degenerate d orbitals Fe's Mössbauer splittings were mostly 1.6 to 3 times too large."}, "notes": ["The gradients are for atoms at rest. Vzz is the tensor's principal value of largest size. A coupling is the size of eQVzz/h, for the isotope's tabulated quadrupole moment Q (Stone, IAEA, INDC(NDS)-0833, 2021). A site's number counts its element's sites in the structure's order.", "Spin–orbit coupling is left out, which can move the gradients at and beside Te. In our tests it moved some heavy elements' by next to nothing, and Bi's in Bi₂Se₃ by over half.", "The gradients are those of the magnetic state, whose order, uneven filling of the orbitals or slight distortion can give a site a gradient or an asymmetry that the structure's symmetry forbids. Where it makes a site's atoms differ, the largest is given. An NQR line leaves out the hyperfine field of that order, which would split it.", "The remaining notes are on the crystal's structure and ground state.", "r²SCAN can choose the wrong magnetic order, or give one to a crystal that really has none."], "caution": "The crystal's structure or ground state is in some doubt; see the notes after the results.", "structure": {"cell": {"a": 5.418, "c": 8.555}, "sites": [["Sr", "4d", 0, 0.5, 0.25], ["Cu", "2a", 0, 0, 0], ["Te", "2b", 0, 0, 0.5], ["O", "4e", 0, 0, 0.2759], ["O", "8h", 0.2013, 0.3035, 0]], "relaxed_in": "r²SCAN", "starting_structure": "a measured one from the Crystallography Open Database"}, "values": {"sites": {"Sr": {"Vzz_1e21_V_per_m2": -3.91, "asymmetry": 0.0, "isotope": "87Sr", "quadrupole_coupling_size_MHz": 28.8, "highest_NQR_line_MHz": 4.81}, "Cu": {"Vzz_1e21_V_per_m2": -17.0, "asymmetry": 0.01, "Vzz_axis": "along c", "isotope": "63Cu", "quadrupole_coupling_size_MHz": 90.5, "highest_NQR_line_MHz": 45.2}, "Te": {"Vzz_1e21_V_per_m2": -8.41, "asymmetry": 0.01}, "O1": {"Vzz_1e21_V_per_m2": 11.4, "asymmetry": 0.0, "isotope": "17O", "quadrupole_coupling_size_MHz": 7.05, "highest_NQR_line_MHz": 2.11}, "O2": {"Vzz_1e21_V_per_m2": 12.9, "asymmetry": 0.04, "isotope": "17O", "quadrupole_coupling_size_MHz": 7.99, "highest_NQR_line_MHz": 2.4}}}, "ground_state": {"method": "r²SCAN", "program": "dft", "energy_above_hull_meV_per_atom": 0, "magnetic_order": "antiferromagnetic"}, "notes_on_the_results": {"notes": ["By Löwdin's projections, Cu's d orbitals hold 9.26 electrons, and dxy + dx²−y² − (dxz + dyz)/2 − dz² is −0.62, with z along the axis of Vzz. These counts move charge from anions to cations, so they compare only between sites with like neighbours, and to about 0.03 electron. A positive imbalance makes Vzz more positive, but uneven p orbitals, which aren't counted, often outweigh it.", "The remaining notes are on the crystal's structure and ground state.", "Without a U, the gap in r²SCAN of a compound with moments on an open d shell can be several times too narrow."]}, "run_times": {"this_property": ["r²SCAN single point with electric field gradients (20 atoms, 216 k-points, spin-polarised): 57 s on 16 vCPUs (AMD EPYC).", "r²SCAN single point (20 atoms, 216 k-points, spin-polarised): 40 s on 16 vCPUs (AMD EPYC).", "Together these used 26 vCPU-minutes."]}}